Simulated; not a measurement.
{"formula": "ZrRhSb", "space_group": "F-43m", "property": "phonon spectrum", "method": {"name": "harmonic phonons by finite displacements in r²SCAN", "program": "The DFT code for the forces and phonopy 4.13 for the interpolation, with our own scripts for the force constants and sums", "known_error": "In our tests of r²SCAN on insulators without moments, the highest optical frequency at Γ, without any longitudinal shift, was typically 1.3% from the measured one (91 crystals) and the entropy at 298 K 1.2% (62), with nine in ten within about 6 and 4%, but one soft polar mode was 30% too low."}, "notes": ["The force constants are from frozen waves at 8 distinct wavevectors, on a superlattice that is at least 17 Å across.", "The LO–TO splitting is from Born charges and ε∞ found by perturbation theory with r²SCAN.", "The optical frequencies at Γ are without the shift of the longitudinal modes.", "The sums over the modes are given whether or not the crystal survives to each temperature, and leave out anharmonicity and thermal expansion.", "An instability between the calculated wavevectors could be missed, as could a weak one to a uniform strain.", "The Debye temperature is that of a Debye spectrum with the same mean frequency, and can lie far from the usual one, which rests on the sound waves.", "The dispersion's lines are in the reciprocal axes of the conventional cell, and run from Γ up to the wave that doubles the primitive cell. A point with * is interpolated, which is least sure for the lowest branches, and can make a real mode imaginary. At ζ = 0 the longitudinal modes have their shift for that direction.", "The values leave out spin–orbit coupling.", "The remaining notes are on the crystal's structure and ground state.", "The gap in r²SCAN is typically 20 to 30% too narrow, by our tests."], "values": {"has_imaginary_modes": false, "highest_frequency_cm-1": 246, "optical_frequencies_at_gamma_cm-1": [184, 184, 184, 207, 207, 207], "highest_longitudinal_frequency_at_gamma_cm-1": 246, "frequencies_at_zone_boundary_cm-1": {"L": [104, 104, 160, 165, 165, 183, 202, 202, 221], "X": [115, 115, 117, 154, 154, 197, 216, 216, 226]}, "dispersion_cm-1": {"(ζ, 0, 0)": {"ζ = 0": [0, 0, 0, 184, 184, 185, 207, 207, 246], "ζ = 1/4*": [37, 37, 69, 178, 183, 183, 208, 208, 245], "ζ = 1/2": [72, 72, 130, 156, 177, 177, 210, 210, 241], "ζ = 3/4*": [101, 101, 130, 165, 165, 176, 214, 214, 233], "ζ = 1": [115, 115, 117, 154, 154, 197, 216, 216, 226]}, "(ζ, ζ, 0)": {"ζ = 0": [0, 0, 0, 184, 184, 185, 207, 207, 246], "ζ = 1/4*": [52, 53, 95, 175, 179, 186, 204, 208, 242], "ζ = 1/2": [99, 100, 145, 162, 162, 189, 203, 204, 231], "ζ = 3/4*": [117, 121, 128, 150, 162, 187, 210, 212, 227], "ζ = 1": [115, 115, 117, 154, 154, 197, 216, 216, 226]}, "(ζ, ζ, ζ)": {"ζ = 0": [0, 0, 0, 184, 184, 185, 207, 207, 246], "ζ = 1/8*": [32, 32, 61, 183, 183, 184, 206, 206, 245], "ζ = 1/4": [64, 64, 113, 179, 179, 180, 204, 204, 240], "ζ = 3/8*": [91, 91, 150, 171, 171, 177, 202, 202, 230], "ζ = 1/2": [104, 104, 160, 165, 165, 183, 202, 202, 221]}}, "density_of_states": {"bin_width_cm-1": 20, "percent_of_modes": [0, 0, 1, 3, 5, 14, 7, 10, 16, 12, 21, 10, 1]}, "mean_frequency_cm-1": 165, "mean_frequency_by_element_cm-1": {"Zr": 180, "Rh": 165, "Sb": 150}, "debye_temperature_of_the_mean_frequency_K": 317, "widest_gap_cm-1": 0, "zero_point_energy_meV_per_atom": 30.7, "vibrational_free_energy_meV_per_atom": {"50 K": 30, "100 K": 27, "200 K": 9, "298 K": -19, "600 K": -151, "1000 K": -384}, "vibrational_entropy_J_per_K_mol_atoms": {"50 K": 2.4, "100 K": 10.0, "200 K": 23.4, "298 K": 32.6, "600 K": 49.5, "1000 K": 62.1}, "isochoric_heat_capacity_J_per_K_mol_atoms": {"50 K": 6.1, "100 K": 15.9, "200 K": 22.1, "298 K": 23.6, "600 K": 24.6, "1000 K": 24.8}, "isochoric_specific_heat_at_298_K_J_per_g_K": 0.224, "mean_on_site_force_constant_N_per_m": {"Zr": 185, "Rh": 177, "Sb": 177}, "rms_displacement_along_one_axis_at_298_K_Å": {"Zr": 0.063, "Rh": 0.065, "Sb": 0.064}, "rms_displacement_along_one_axis_at_0_K_Å": {"Zr": 0.034, "Rh": 0.033, "Sb": 0.032}}, "structure": {"cell": {"a": 6.296}, "sites": [["Zr", "4a", 0, 0, 0], ["Rh", "4c", 0.25, 0.25, 0.25], ["Sb", "4b", 0.5, 0.5, 0.5]], "relaxed_in": "r²SCAN", "starting_structure": "a calculated one from the Materials Project"}, "ground_state": {"method": "r²SCAN", "program": "dft", "energy_above_hull_meV_per_atom": 0, "magnetic_order": "none"}, "notes_on_the_results": {"notes": ["The zone's boundary is listed only where a wave doubles the cell. The softest mode there has 48% of its kinetic energy on Rh, 37% on Sb and 15% on Zr, and moves the atoms mostly across the wavevector. Rh moves furthest.", "The spectrum has no gap wider than 6 cm⁻¹."]}, "run_times": {"this_property": ["r²SCAN single point, 8 runs: from 6 s (3 atoms, 8×8×8 k-mesh) to 24 s (6 atoms, 256 k-points) on 4 vCPUs (AMD EPYC), summing to 2.4 min.", "r²SCAN single point, 16 runs (12 atoms, 128 k-points): 14 to 19 s each on 16 vCPUs (AMD EPYC), summing to 4.3 min.", "r²SCAN DFPT permittivity and Born charges with their ground state (3 atoms, 6×6×6 k-mesh, further k-points of its own for the field's response): 10 s on 4 vCPUs (AMD EPYC).", "phonopy, phonon spectrum and thermal properties from given force constants (3 atoms): 2 s on 4 vCPUs (Intel Xeon).", "phonopy, phonon density of states from given force constants (3 atoms): 2 s on 4 vCPUs (Intel Xeon).", "phonopy, phonon dispersion from given force constants (3 atoms): 1 s on 4 vCPUs (Intel Xeon).", "Together these used 79 vCPU-minutes."]}}